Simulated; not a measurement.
{"step": "Sc(Me-amd)(Cp)* → Sc(Cp)* + Me-amd*", "abbreviations": {"Me-amd": "N,N'-dimethylacetamidinate, C4H9N2", "Cp": "cyclopentadienyl, C5H5"}, "face": "Al₃Sc(111)", "about": "Part of a network of reactions for the thermal atomic layer deposition of Al3Sc on itself. The slab was cut from the crystal at rev-vdW-DF2's lattice (a = 4.094 Å), and is 7.3 Å thick, with its lowest 50% of atoms held and Al and Sc outermost. In rev-vdW-DF2 it had the lowest surface energy of 9 endings of 5 low-index faces that aren't polar, each in its smallest cell, at chemical potentials midway between those of the film's equilibria with its two neighbouring solids. In rev-vdW-DF2's tests of this slab with Cl, CO and an adatom, a finer k-mesh than the energies' moved an energy of adsorption by up to 0.03 eV (2.3%), a wider cell (where the site was the same) by 0.04 eV (2.8%), and more held layers by 0.11 eV (7.6%), where the percentages are of those energies' mean size.", "method": "Plane-wave PAW DFT in our DFT code. rev-vdW-DF2 made the structures and vibrations, from starts that learned potentials proposed, and r²SCAN+rVV10, optB88-vdW and RPBE are single points on those structures. optB88-vdW is close kin to rev-vdW-DF2, so their agreement shows little, and RPBE has no dispersion, so it binds large fragments too weakly. A star marks what is adsorbed. Each fragment is alone in its cell on a clean face, where a film that grows is crowded and rough. Energies are electronic, with no zero-point energy unless they say so. The slab is Al84Sc28, with its lowest 56 atoms held, in a cell of 2.03 nm² by 25 Å, with a dipole correction. Its k-mesh is 2×2 shifted for structures and 2×2 shifted for energies, which are extrapolated from a Gaussian smearing of 0.2 eV. Each energy had a search for lower electronic states. rev-vdW-DF2's also tested for a magnet, and the other methods have spin only where it found one. Wavenumbers are with the slab held still, so by the reduced mass the stretch of a bond to one of its atoms is too low, by up to about half where that atom is much the lighter. Reactants and products are each at their lowest found, and apart, from runs that aren't among those timed here. Atoms count as bonded within 1.22 times the sum of their covalent radii plus 0.1 Å, and hollows of different stacking aren't told apart.", "search": "The learned potential PET-MAD began 32 scans, and refined the lowest, which it also tried at 24 other places. Another learned potential climbed from 32 copies of the lowest tops. DFT tried 3 of the lowest paths, and a lower one may exist. Moves between sites and conformers are taken to be faster than the step. One calculator jumped between all these structures, which is the likely cause of any warning on its trajectory's energy.", "known_errors": ["Against 15 barriers of small molecules on Ru, Rh, Ir and NiAl, derived from measurements (three are those of functionals that match molecular beams, one of them RPBE), the mean absolute error was 0.41 eV (46% of the mean size) in rev-vdW-DF2, 0.50 (55%) in r²SCAN+rVV10, 0.35 (39%) in optB88-vdW and 0.16 (18%) in RPBE. On average rev-vdW-DF2 put the 7 from the gas 0.56 eV (77%) too low, the 5 splittings on the surface 0.29 eV (31%) too low and the 3 recombinations 0.28 eV (22%) too high. In rev-vdW-DF2, 29 differences between them of over 0.2 eV (0.87 on average) were 58% off, and 86% had the right sign. So rev-vdW-DF2 missed our pass mark (0.2 eV and 25%, with differences under 50% off and 85% right in sign). RPBE met it. Trends between faces are barely tested. No measured case had a halogen, a precursor or a large ligand, or was on Mo or a silicide.", "In all 26 whole reactions that were checked against tabulated enthalpies (of metal halides, carbonyls and RuO₄), all four methods put the way from the gaseous precursor to the film too far uphill, by a mean 1.6 to 1.9 eV a molecule (47% to 57% of the mean size). Their spread doesn't show this error, and how it's shared among the steps is unknown.", "A random 162 steps were searched again on PET-MAD alone, about three times as hard and from another seed. In rev-vdW-DF2 its top was over 0.1 eV lower (about 14% of a typical barrier) in 24, and that much higher in 11. Only 10 of the lower ones were converged saddles that lead to the products, and those were at most 0.5 eV lower.", "As a test of the program alone, VASP made r²SCAN+rVV10 single points on the same structures for 1099 steps of smaller fragments without spin. Its barriers differed from our DFT code's by a mean 0.004 eV (0.6% of their mean size), and by at most 0.03."], "outcome": "On the lowest proposed path DFT found no saddle, and its products relaxed straight back to the reactants. The path may rise further, so the barrier is a lower bound for it. The top is no stationary point: DFT relaxed it with its reacting coordinates held where PET-MAD's path was highest, and with springs on any other bond within the adsorbate that was about to part.", "top_above_the_reactants_eV": {"r²SCAN+rVV10": 0.62}, "reaction_energy_eV": {"rev-vdW-DF2": 0.58, "r²SCAN+rVV10": 0.53, "optB88-vdW": 0.62, "RPBE": 0.85, "range": "0.32 eV, 50% of their mean size (0.09 eV without RPBE)", "signs": "agree"}, "rates": {"about": "By transition-state theory, at kT/h over the highest in free energy of the top and the two sides, with no tunnelling, diffusion or count of equivalent paths. Where two fragments meet, a constant is per site, and is to be multiplied by both coverages. The adsorbate's atoms vibrate harmonically on a rigid slab, with imaginary modes and those under 50 cm⁻¹ raised to that, which understates the entropy of what is loosely bound.", "°C": [200, 300, 400], "forward": {"rev-vdW-DF2_zero_point_change_to_the_top_eV": 0.0, "rev-vdW-DF2_prefactor_over_the_top_at_300_°C_per_s": "7.4e+11", "log10_rate_constant_per_s": {"rev-vdW-DF2": [5.1, 6.3, 7.1], "r²SCAN+rVV10": [5.2, 6.4, 7.2], "optB88-vdW": [5.0, 6.2, 7.0], "RPBE": [3.3, 4.9, 6.0], "range": [1.9, 1.5, 1.2], "range_without_RPBE": [0.2, 0.2, 0.2]}}, "backward": {"rev-vdW-DF2_zero_point_change_to_the_top_eV": 0.04, "rev-vdW-DF2_prefactor_over_the_top_at_300_°C_per_s": "7.8e+12", "log10_rate_constant_per_s": {"rev-vdW-DF2": [11.8, 12.0, 12.1], "r²SCAN+rVV10": [11.5, 11.7, 11.9], "optB88-vdW": [12.2, 12.3, 12.4], "RPBE": [13.0, 13.1, 13.1], "range": [1.5, 1.4, 1.2], "range_without_RPBE": [0.7, 0.6, 0.5]}}}, "in_rev-vdW-DF2": {"apart": {"Sc(Me-amd)(Cp)*": "Sc to 3 Al and 1 Sc; N to 1 Sc", "Sc(Cp)*": "Sc to 3 Al and 1 Sc", "Me-amd*": "N to 1 Al and 1 Sc (×2); C to 1 Al and 1 Sc"}, "along_the_path": {"before": {"eV_against_the_top_on_the_structures_mesh": -0.25, "parting_Sc1–N6_Å": 2.3, "bonded": "Sc to 3 Al and 1 Sc; N to 1 Sc; N to 1 Al"}, "top": {"eV_against_the_top_on_the_structures_mesh": 0.0, "parting_Sc1–N6_Å": 3.12, "bonded": "Sc to 3 Al and 1 Sc; N to 1 Sc; N to 1 Al"}}, "at_the_top": {"bonds_to_the_slab_Å": {"Sc1–Al(s)": [2.74, 2.87, 2.89], "Sc1–Sc(s)": [3.65], "N6–Sc(s)": [2.24], "N12–Al(s)": [1.97]}, "own_bonds_Å": {"C2–N6": 1.47, "N6–C7": 1.35, "C7–C8": 1.51, "C7–N12": 1.34, "N12–C13": 1.46, "Sc1–C17": 2.5, "Sc1–C19": 2.51, "C17–C19": 1.42, "Sc1–C21": 2.46, "C19–C21": 1.42, "Sc1–C23": 2.42, "C21–C23": 1.43, "Sc1–C25": 2.44, "C17–C25": 1.42, "C23–C25": 1.42}, "bader_charge_e": -0.1, "bader_charges_e": {"Sc1": 1.4, "C2": 0.29, "N6": -1.22, "C7": 1.0, "C8": 0.01, "N12": -1.35, "C13": 0.33, "C17": -0.17, "C19": -0.14, "C21": -0.17, "C23": -0.18, "C25": -0.15}, "work_function_eV": {"clean": 4.43, "with_it": 3.66}, "d_band_centre_of_the_bonded_atoms_when_clean_eV": 1.96, "largest_move_of_a_slab_atom_Å": 0.33, "wavenumbers_cm-1": "35i 33 52 64 75 88 99 103 113 140 151 165 183 210 234 259 273 286 294 350 361 415 516 563 599 600 603 751 764 789 802 823 829 857 886 948 986 1000 1003 1016 1036 1049 1067 1079 1089 1114 1125 1127 1236 1345 1349 1350 1356 1373 1404 1407 1416 1417 1421 1429 1438 1447 1451 1488 2884 2892 2938 2941 2951 2952 2966 2996 3036 3078 3117 3126 3134 3140", "structure_Å": "Sc1 0.00 0.00 1.99; C2 3.17 -1.63 2.98; H3 2.87 -2.44 2.31; H4 4.20 -1.85 3.31; H5 2.50 -1.66 3.85; N6 3.09 -0.36 2.24; C7 3.51 0.76 2.87; C8 3.86 0.76 4.34; H9 3.18 1.42 4.90; H10 3.82 -0.23 4.79; H11 4.87 1.17 4.48; N12 3.63 1.90 2.19; C13 3.96 3.12 2.93; H14 5.03 3.17 3.22; H15 3.75 3.99 2.28; H16 3.34 3.25 3.83; C17 -1.09 1.94 3.11; H18 -1.43 2.86 2.61; C19 -1.90 0.82 3.40; H20 -2.94 0.68 3.10; C21 -1.13 -0.09 4.17; H22 -1.46 -1.05 4.55; C23 0.16 0.48 4.36; H24 0.99 0.03 4.91; C25 0.18 1.74 3.70; H26 1.03 2.42 3.62; Sc(s) 2.99 -0.84 0.06; Al(s) -2.00 0.10 -0.09; Al(s) 0.95 1.20 -0.29; Al(s) 0.32 -1.93 -0.11; Al(s) 3.58 2.07 0.23"}}, "notes": ["Whatever has over nine atoms other than H is in a wider cell than the rest. Each energy is taken against its own cell's clean slab.", "Another path has a saddle in rev-vdW-DF2, at +0.97 eV from this top.", "In RPBE the top lies below the reactants or the products, so the barrier is only the rise to the higher of those."], "run_times": ["a search for a fragment's poses with the learned potential PET-MAD (138 atoms): 1,707 s on 16 vCPUs (AMD EPYC).", "a search for a step's saddles with the learned potential PET-MAD (138 atoms): 3,776 s on 16 vCPUs (AMD EPYC).", "rev-vdW-DF2 search for a saddle and its ends in our DFT code, with the learned potential PET-MAD choosing the steps, 2 runs (138 atoms): 931 to 2,407 s each on 16 vCPUs (AMD EPYC).", "rev-vdW-DF2 relaxation of a slab in our DFT code (112 atoms): 53 s on 16 vCPUs (AMD EPYC).", "rev-vdW-DF2 single point on a slab in our DFT code, with a search for lower electronic states, 3 runs (112 to 138 atoms): 30 to 324 s each on 16 vCPUs (AMD EPYC).", "r²SCAN+rVV10 single point on a slab in our DFT code, with a search for lower electronic states, 2 runs (112 to 138 atoms): 126 to 156 s each on 16 vCPUs (AMD EPYC).", "optB88-vdW single point on a slab in our DFT code, with a search for lower electronic states, 2 runs (112 to 138 atoms): 43 to 46 s each on 16 vCPUs (AMD EPYC).", "RPBE single point on a slab in our DFT code, with a search for lower electronic states, 2 runs (112 to 138 atoms): 25 to 31 s each on 16 vCPUs (AMD EPYC).", "searches for saddles and their ends with a learned potential, and not DFT (138 atoms): 36 s on one shared H100.", "rev-vdW-DF2 force constants of an adsorbate by finite differences in our DFT code, 5 runs (138 atoms): 771 to 1,378 s each on 16 vCPUs (AMD EPYC, Intel Xeon)."]}